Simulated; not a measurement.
{"property": "how strain changes a hop's barrier", "host": "monoclinic HfO2", "formula": "HfO2", "defect": "Zr on a site of Hf paired with a vacancy of Hf", "symbol": "Zr_Hf–v_Hf", "method": "Plane-wave PAW DFT, in a supercell of 144 sites with one k-point away from Γ, Gaussian smearing of 0.01 eV and no symmetry, at 0 K and without vibrations, dispersion or spin–orbit coupling. The starts are the lowest form and the highest saddle of the lowest path for long-range travel that a search with elastic bands had found in r²SCAN, without strain and with an older build. That path keeps the vacancy within 5.2 Å of the guest. r²SCAN relaxed the atoms to 0.005 eV/Å without strain, and to 0.01 at each strain of the series. The saddle, to twice those forces, came from a minimum-mode search that tested its curvature and order once but not its ends, and was mostly followed by relaxations across that mode and our own Newton steps along it. HSE06 and PBEsol each moved the atoms again, without strain. Each method has its own lattice and elastic constants, and its cutoff's middle is 570 eV in r²SCAN, 510 eV in HSE06 and 510 eV in PBEsol. Each relaxed cell was searched for lower electronic states. A strained one starts from the unstrained structure and magnetic order, so another form may come lower under strain. Dipoles come from the stress less the perfect supercell's, averaged over the defect's own symmetry. Charged formation energies have Kumagai and Oba's correction, with r²SCAN's static permittivity and its slope in the strain. Their dipoles take the band edge's own slope, in place of the program's estimated offset. A barrier is a plain difference of energies.", "known_error": "This kind missed its check against measurements. The main methods missed five measured migration volumes, all small, by 93% of their mean size on average. Only one was in a host with a gap, germanium, where r²SCAN has the right sign but over twice the size. No saddle's anisotropy was checked. A migration volume can depend on the supercell's size, mostly in oxides and Ge. In r²SCAN a larger supercell changed 13 of 77 migration volumes by over 10% and 0.5 Å³, with a median of 19% among those. Ten of them were among the 32 in oxides, and two among the five in Ge.", "definitions": "Strain and stress are positive in tension. The conventional cell's a lies along x and its b in the plane of x and y, and tensors are listed as xx, yy, zz, yz, xz and xy. The elastic dipole is minus the formation energy's slope in the strain, with the atoms' chemical potentials fixed. The relaxation volume is that energy's slope in the pressure, where 1 Å³ is 6.24 meV/GPa. It's the crystal's change of volume at a fixed number of sites. An atom's listed neighbours are only its nearest, and may leave out bonds that are over about a tenth longer. So these volumes and the series leave out the new site that a vacancy's atom may take elsewhere, which its formation volume and enthalpy would include. A charged defect's values depend on where its electrons go, and have the Fermi level tied to the valence band's top unless they name the conduction band. Where a strain splits either edge, dipoles and slopes take its mean. The barrier is the saddle's energy over the lowest form's, which needn't lie beside it, and leaves out the defect's formation. The migration dipole is the saddle's less the mean over the lowest form's orientations, and a positive migration volume means that pressure raises the barrier. Under biaxial strain the crystal is a film on the named plane with a free face, and under uniaxial stress a bar along the named direction with free sides, both by linear elasticity.", "notes": ["Another saddle on the path lay within 0.15 eV of this one, and could become the highest under strain.", "Another form lay within 0.15 eV of the lowest, and could fall below it under strain.", "Another path's top lay within 0.15 eV of this saddle, and could come lower under strain.", "This charge needn't be the stable one at a given Fermi level.", "Without strain, one such path runs only along one line, or any equivalent one, and the search found none as low that spreads further.", "In r²SCAN the correction for the charge's images gives +4 Å³ of the relaxation volume of the lowest form, which is less sure for that.", "In r²SCAN the correction for the charge's images gives +4 Å³ of the relaxation volume of the saddle, which is less sure for that.", "At a volume change of +1.5% in r²SCAN, the saddle may have changed its form, as an atom moved 0.32 Å."], "host_crystal": {"space_group": "P2_1/c", "a_b_c_Å": {"r²SCAN": [5.113, 5.182, 5.295], "HSE06": [5.127, 5.174, 5.302], "PBEsol": [5.096, 5.177, 5.271]}, "β_in_r²SCAN_degrees": 99.5, "volume_per_atom_Å3": {"r²SCAN": 11.53, "HSE06": 11.56, "PBEsol": 11.43}, "bulk_modulus_GPa": {"r²SCAN": 195, "HSE06": 209, "PBEsol": 185}, "elastic_constants_in_r²SCAN_GPa": {"C11": 346, "C12": 180, "C13": 97, "C15": 48, "C22": 431, "C23": 173, "C25": -9, "C33": 280, "C35": 8, "C44": 96, "C46": -11, "C55": 100, "C66": 142}, "band_gap_eV": {"r²SCAN": 4.59, "HSE06": 5.72, "PBEsol": 3.97}, "gap_under_pressure_meV_per_GPa": {"r²SCAN": 5.4, "HSE06": 0.4, "PBEsol": 9.3}}, "lowest_form": {"charge": -4, "net_spin_μB": 0, "structure_in_r²SCAN": {"point_group_within_0.1_Å": "1", "in_words": "One Zr has 1 O at 1.92 Å and 6 O at 2.07 to 2.34 Å, and lies on a site of Hf, which in the perfect crystal has 7 neighbours at a mean 2.15 Å. A site of Hf, which in the perfect crystal has 7 neighbours at a mean 2.15 Å, is empty, with 2 O at 2.14 to 2.18 Å and 5 O at 2.34 to 2.48 Å from its middle.", "nearest_atoms_Å": ["Zr -1.41 1.28 0.22", "O 0.27 0.39 0.47", "O -0.35 2.92 -0.48", "O -0.77 1.96 2.18", "O -2.15 -0.17 -1.22", "O -0.46 -2.37 -0.49", "O -3.08 2.45 1.20", "O -2.58 -0.26 1.41", "O 2.14 -2.86 1.34", "O -2.63 2.37 -1.45", "O 0.72 -0.65 -2.40", "O 2.63 -2.97 -1.48", "O 3.19 -0.03 -1.36", "O 2.70 -0.12 1.55"]}, "Bader_charges_and_volumes_in_r²SCAN": "Zr +2.62 e and 10.1 Å³; the perfect host's Hf +2.73 e and 9.8 Å³; the perfect host's O -1.36 e and 12.4 Å³", "elastic_dipole_eV": {"r²SCAN": [23.6, 8.9, 6.2, -0.9, -1.2, 0.2], "HSE06": [23.6, 9.9, 3.9, -0.9, -1.3, 0.0], "PBEsol": [23.9, 7.3, 8.7, -0.8, -1.6, 0.1]}, "relaxation_volume_Å3": {"r²SCAN": 11.4, "HSE06": 9.9, "PBEsol": 13.4}, "relaxation_volume_with_the_Fermi_level_at_the_conduction_band_Å3": {"r²SCAN": 8.0, "HSE06": 9.6, "PBEsol": 7.5}}, "hop": {"largest_moves_between_its_ends": "Hf by (0.2, 1.9, 1.3) Å", "migration_dipole_eV": {"r²SCAN": [-0.1, -4.9, -6.1, -8.8, 3.7, 6.8], "HSE06": [3.1, -3.5, -4.1, -8.3, 3.2, 7.2], "PBEsol": [-3.5, -5.9, -7.2, -9.3, 4.0, 5.6]}, "migration_volume_Å3": {"r²SCAN": -3.6, "HSE06": -1.3, "PBEsol": -5.7}, "slopes_of_the_barrier": {"meV_per_%_of_biaxial_strain": {"(0 0 1)": {"r²SCAN": 3, "HSE06": -23, "PBEsol": 38}}, "meV_per_%_of_strain_under_uniaxial_stress": {"[1 0 0]": {"r²SCAN": -5, "HSE06": -35, "PBEsol": 26}}}, "classical_rates_with_an_assumed_prefactor_of_1e13_per_s": {"at_400_°C": {"log10_of_hops_per_s": {"r²SCAN": -10.7, "HSE06": -11.2, "PBEsol": -9.5}, "factor_at_1_GPa_of_pressure": {"r²SCAN": 1.5, "HSE06": 1.2, "PBEsol": 1.9}, "range_of_the_methods_in_decades": 1.8}, "at_1000_°C": {"log10_of_hops_per_s": {"r²SCAN": 0.5, "HSE06": 0.2, "PBEsol": 1.1}, "factor_at_1_GPa_of_pressure": {"r²SCAN": 1.2, "HSE06": 1.1, "PBEsol": 1.4}, "range_of_the_methods_in_decades": 0.9}}}, "agreement_of_the_methods": "Each of the defect's volumes and slopes has 3 methods. Of the 7 that aren't close to zero, they differ on the sign of 2 (the biaxial slope for the barrier on (0 0 1) and the uniaxial slope for the barrier on [1 0 0]), and their range is a median 77% of the largest size.", "series_in_r²SCAN": {"hydrostatic_pressure": {"volume_change_%": [-1.5, 0.0, 1.5], "pressure_GPa": [2.81, 0.0, -3.03], "lowest_form": {"mean_distance_from_Zr_to_its_2_nearest_O_Å": [1.995, 1.995, 1.997], "mean_distance_from_an_empty_site_of_Hf_to_its_neighbours_Å": [2.327, 2.343, 2.362]}, "barrier_eV": [3.068, 3.168, 3.194]}, "biaxial_strain_on_(0 0 1)": {"strain_%": [-2.0, -1.0, 0.0, 1.0, 2.0], "stress_GPa": [-8.93, -4.41, 0.0, 4.25, 8.31], "volume_change_per_unit_strain": 1.05, "lowest_form": {"mean_distance_from_Zr_to_its_2_nearest_O_Å": [1.968, 1.982, 1.995, 2.009, 2.024], "mean_distance_from_an_empty_site_of_Hf_to_its_neighbours_Å": [2.301, 2.322, 2.343, 2.363, 2.384]}, "barrier_eV": [3.075, 3.14, 3.168, 3.145, 3.069]}, "uniaxial_stress_along_[1 0 0]": {"strain_%": [-1.0, 0.0, 1.0], "stress_GPa": [-2.36, 0.0, 2.48], "volume_change_per_unit_strain": 0.52, "lowest_form": {"mean_distance_from_Zr_to_its_2_nearest_O_Å": [1.994, 1.995, 1.996], "mean_distance_from_an_empty_site_of_Hf_to_its_neighbours_Å": [2.34, 2.343, 2.347]}, "barrier_eV": [3.146, 3.168, 3.139]}}, "run_times": ["r²SCAN relaxation and search for lower states of the perfect supercell, in the DFT code (144 atoms): 178 s on 16 vCPUs (AMD EPYC).", "r²SCAN relaxation and search for lower states, in the DFT code (143 atoms): 218 s on 16 vCPUs (AMD EPYC).", "r²SCAN relaxations and searches for lower states under strain of the perfect supercell, in the DFT code, 3 runs (144 atoms): 237 to 475 s each on 16 vCPUs (AMD EPYC).", "r²SCAN relaxations and searches for lower states under strain, in the DFT code (143 atoms): 2,022 s on 16 vCPUs (Intel Xeon).", "r²SCAN saddle search and search for lower states, in the DFT code (143 atoms): 964 s on 16 vCPUs (AMD EPYC).", "r²SCAN saddle searches and searches for lower states under strain, in the DFT code (143 atoms): 2,968 s on 16 vCPUs (AMD EPYC).", "HSE06 relaxation and search for lower states of the perfect supercell, in the DFT code (144 atoms): 42 s on one H200.", "HSE06 relaxation and search for lower states, in the DFT code (143 atoms): 38 s on one H200.", "HSE06 saddle search and search for lower states, in the DFT code (143 atoms): 48 s on one H200.", "PBEsol relaxation and search for lower states of the perfect supercell, in the DFT code (144 atoms): 105 s on 8 vCPUs (AMD EPYC).", "PBEsol relaxation and search for lower states, in the DFT code (143 atoms): 186 s on 8 vCPUs (AMD EPYC).", "PBEsol saddle search and search for lower states, in the DFT code (143 atoms): 307 s on 8 vCPUs (AMD EPYC)."]}